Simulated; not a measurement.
{"what": "the O 1s and Al 2p XPS lines at a defect", "defect": "interstitial H", "place": "0.6 Å into the amorphous Al₂O₃ from interface 1, the Ga face, (0001), of GaN under Al₂O₃", "stack": "Al₂O₃ on GaN(0001)", "series": ["XPS lines: interstitial H in a stack of Al₂O₃ on GaN(0001), by its depth at interface 1, the Ga face, (0001), of GaN under Al₂O₃"], "model": "The clean cell has 285 atoms and is 11.5 × 11.5 Å in the plane. It repeats 13 Å of GaN and 11 Å of amorphous Al₂O₃, with no vacuum. The cell is a periodic stack of 13 Å of GaN(0001), at its own r²SCAN lattice in the plane, and 11 Å of amorphous Al₂O₃, of about 3.2 g/cm³. The channel's two faces have 14 Ga–O, 12 N–Al, 3 N–H and 1 Ga–H bonds. The film has just enough oxygen to close every shell. The learned potentials NEP89 and PET-MAD melted the film and cooled it over about 110 ps, with restraints that kept the faces' chosen bonds, the layers and a small dipole, and hindered its crystallising. It was chosen from several such quenches for a clean gap and a weak field in the channel, in r²SCAN. r²SCAN made and undid 24 defects in it, to let it settle, and relaxed its atoms and its period. A real interface has many local structures, and this is only one model. The disorder of so small a cell leaves a built-in field of about 0.9 V/nm in the film, in HSE06, which shifts its levels with depth. The Al₂O₃ has partly ordered, following the crystal, with its O in five planes, so it is no true glass, though its band edges are taken as the glass's.", "method": "XPS binding energies by ΔSCF in VASP 6.6.1, with plane waves to 420 eV and PAW potentials, in the screened hybrid HSE06, the meta-GGA r²SCAN and the GGA PBEsol, each self-consistent. A binding energy is the total energy with one core electron taken from one atom, less the ground state's, with the atoms held. The valence electrons relax about the hole. The hole is spherical and has no spin, and the other core electrons are frozen, so there are no multiplets, spin–orbit splittings, satellites or widths. The structures were relaxed beforehand in our DFT code's HSE06. The runs have the one k-point (¼, ¼, ¼). The electron leaves the cell, and the hole's periodic images are removed by this study's own solution of Komsa and Pasquarello's model, with the layers' calculated optical permittivities. That leaves a lone hole at its nearest interface, with the thick layer on each side going on for ever, and with any layer of under 8.5 Å between them as it is. No layer has free carriers. The defect has the lowest form that a search found near its site, from starts that were built by rule or proposed by learned potentials. It's named as it was built, and its bonds show what it became. Only a few of the added and near atoms have a hole. Most near ones were picked for a bond to an added atom or for the largest change of their potential in our DFT code, so they aren't typical. Each charge has the spin that a search for lower electronic states found in our DFT code, and keeps it with the hole. Of the charges that stayed at the defect, those given are up to three that HSE06 has lowest as the Fermi level crosses the gap of GaN, with the one at its top, and the neutral one of a bare O vacancy. None under −4 was tried, and those over +4 only for some impurities and added protons. The defect's own images are removed by that model too, with static permittivities, and its cell is lined up with the clean stack at the far atoms. The PAW files are Al_GW, Ga_d, H, N and O. VASP's warning from BRMIX comes once, as a charged cell's run starts from neutral atoms' densities, and is harmless there. Where mixing didn't settle, a run went on by direct minimisation, and any error from FEXCP is that first try's.", "known_errors": "Against measurements, this study's HSE06 values (r²SCAN's at metals) were off on average by 0.32 eV (28.4%) in 55 shifts of atoms at interfaces or defects (with the right sign in 50 of the 51 of 0.3 eV or more), 0.33 eV (12.1%) in 16 shifts between layers (with the right sign in 16 of the 16 of 0.3 eV or more) and 0.42 eV (42% of a typical shift of 1 eV) in 38 lines counted from another element's or from a metal's Fermi level. Our marks are 25% with nine right signs in ten for each of the first two groups, and 0.5 eV for the third. By those, the first misses. Without GeO₂'s values, whose miss led us to change Ge's PAW file, the first group was 0.29 eV (26.6%) off, and the first misses. 49 more measured values have no calculated one. A measured peak's assignment to a bonding is itself often inferred, and some were measured on another shell, as Ga's and Ge's 3d. Of the shifts in the first two groups, O's 12 were 0.50 eV (32.1%) off. As a test of the frozen core, HSE06's shifts between gas molecules were set against all-electron ΔSCF in PySCF: O 1s was, on average over 15 shifts, 0.02 eV (1%) off; Al 2p was, on average over 2 shifts, 0.15 eV (12%) off. In r²SCAN, a cell of twice the area moved six shifts in three clean stacks by up to 0.04 eV (4% of a shift of 1 eV), and a 4 × 4 mesh of k-points by up to 0.01. A shift between two layers includes this model's interface dipole. Its error can only be judged from the band offsets, which have the functional's own error too. In our DFT code's HSE06 its barrier for holes from GaN into amorphous Al₂O₃, at its (0001) face, is 0.65 eV (60%) under the median of 5 laboratories' measurements, which span 1.4 eV. In our DFT code's HSE06 its barrier for holes from GaN into amorphous Al₂O₃, at its (000-1) face, is 0.56 eV (28%) under one laboratory's measurement. Over this study's defects the size checks average 0.02, 0.03 and 0.07 eV at charges 0, ±1 and ±2 (about 9, 3 and 6% of the initial-state changes), though far-reaching forms have none. At ±3 and ±4, where few have one, the correction for the defect's images averages 0.4 eV (25%). No higher charge has one, so those are the least sure. ", "conventions": "A shift is positive where the binding energy is higher, and counts from a layer's mean line in the clean stack: O 1s and Al 2p from that of the amorphous Al₂O₃. A mean line is that of the layer's regular inner atoms, with their mean initial state and the mean screening of up to three of them. A shift's initial-state part is that of the core's Kohn–Sham level in the ground state, and its final-state part is the rest, which comes from how the hole is screened. Each binding energy is calculated as a difference from the same line in a gas, and put on an absolute scale by the measured O 1s at 539.9 eV in H₂O (as given in Huang, J. Chem. Theory Comput., 20, 7990, 2024) and Al 2p at 79.33 eV in Al(C₅H₇O₂)₃ (as given in Schaaf, Lawrence Berkeley Laboratory preprint LBL-4176, 1975, on an old scale that is probably about 0.2 eV low). A shift uses no measured value. The valence edge of GaN is its bulk's, at the layer's middle in the clean stack, in each functional's own bands, and a crystal's includes spin–orbit coupling. Its distance from this cell's last filled level is our DFT code's, with r²SCAN's for PBEsol. A measurement from the Fermi level is higher by that level's height over the edge. An IAO charge is an atom's charge in our DFT code's intrinsic atomic orbitals, in HSE06, without the hole. Atoms keep their numbers in the clean stack. A depth counts from the plane that divides two layers, which an interface's own atoms can lie on either side of. Interface 1 is the Ga face, (0001), of GaN under Al₂O₃. Interface 2 is the N face, (000-1), of GaN under Al₂O₃. Added atoms follow the last. A change is an atom's binding energy with the defect, less its own in the clean stack. Places in Å count from the defect's centre, with z across the layers.", "mean_lines_of_the_clean_stack": [{"line": "Al 2p", "layer": "amorphous Al₂O₃", "inner_atoms": 27, "of_which_a_hole_counts_in_the_mean": 3, "shift_eV": "the zero", "Al 2p binding energy from the valence edge of GaN, eV": {"HSE06": 72.97, "r²SCAN": 73.52, "PBEsol": 73.71}, "standard_deviation_of_their_initial_state_shifts_in_PBEsol_eV": 0.35, "slope_of_the_layer's_initial_state_shifts_along_z_in_PBEsol_eV_per_nm": 0.7, "part of the line that is screening by the other layers, in the continuum model, eV": -0.1}, {"line": "O 1s", "layer": "amorphous Al₂O₃", "inner_atoms": 40, "of_which_a_hole_counts_in_the_mean": 3, "shift_eV": "the zero", "O 1s binding energy from the valence edge of GaN, eV": {"HSE06": 529.45, "r²SCAN": 530.07, "PBEsol": 530.33}, "standard_deviation_of_their_initial_state_shifts_in_PBEsol_eV": 0.4, "slope_of_the_layer's_initial_state_shifts_along_z_in_PBEsol_eV_per_nm": 0.7, "part of the line that is screening by the other layers, in the continuum model, eV": -0.1}], "the_same_atoms_in_the_clean_stack": [{"atom": "O278", "place": "2.9 Å into the amorphous Al₂O₃ from interface 1", "bonds_angstrom": {"Al218": 1.718, "Al228": 1.8, "Al200": 1.88}, "bond_angles_degrees": [97, 126, 133], "iao_charge": -0.91, "O 1s shift, eV": {"HSE06": -0.64, "r²SCAN": -0.63, "PBEsol": -0.61}, "parts_of_PBEsol's_shift_eV": {"initial_state": -0.62, "final_state": 0.01}}, {"atom": "Al178", "place": "4.8 Å into the amorphous Al₂O₃ from interface 1", "bonds_angstrom": {"O197": 1.758, "O170": 1.785, "O207": 1.836, "O281": 1.85}, "iao_charge": 1.37, "Al 2p shift, eV": {"HSE06": 0.4, "r²SCAN": 0.38, "PBEsol": 0.37}, "parts_of_PBEsol's_shift_eV": {"initial_state": 0.33, "final_state": 0.04}}, {"atom": "O281", "place": "4.4 Å into the amorphous Al₂O₃ from interface 2", "bonds_angstrom": {"Al248": 1.816, "Al178": 1.85, "Al273": 1.874}, "bond_angles_degrees": [107, 117, 129], "iao_charge": -0.9, "O 1s shift, eV": {"HSE06": -0.02, "r²SCAN": -0.04, "PBEsol": -0.04}, "parts_of_PBEsol's_shift_eV": {"initial_state": 0.11, "final_state": -0.15}}], "with_the_defect": [{"charge": "+1", "net_spin_moment_mu_B": 0, "Fermi levels at which our DFT code's HSE06 has it lowest of the charges that stayed at the defect, in eV over the valence edge of GaN where that layer comes nearest, in a gap of 3.21 eV": [0.0, 2.99], "place": "2.6 Å into the amorphous Al₂O₃ from interface 1", "new_bonds_angstrom": {"O155–Al228": 1.93, "O278–H286": 0.97}, "broken_bonds_angstrom": {"Al228–O278": 2.35}, "atoms_with_a_hole": [{"atom": "O278", "which": "bonded to the added H", "place": "2.9 Å into the amorphous Al₂O₃ from interface 1", "bonds_angstrom": {"H286": 0.968, "Al218": 1.811, "Al200": 2.007}, "bond_angles_degrees": [99, 107, 123], "iao_charge": -0.74, "O 1s shift, eV": {"HSE06": 1.95, "r²SCAN": 1.93, "PBEsol": 1.79}, "parts_of_PBEsol's_shift_eV": {"initial_state": 1.54, "final_state": 0.25}, "change_eV": {"HSE06": 2.59, "r²SCAN": 2.56, "PBEsol": 2.4}, "parts_of_PBEsol's_change_eV": {"initial_state": 2.16, "final_state": 0.24}}, {"atom": "Al178", "which": "3.2 Å from the defect's centre", "place": "4.8 Å into the amorphous Al₂O₃ from interface 1", "bonds_angstrom": {"O197": 1.759, "O170": 1.776, "O281": 1.834, "O207": 1.843}, "iao_charge": 1.37, "Al 2p shift, eV": {"HSE06": 0.71, "r²SCAN": 0.68, "PBEsol": 0.66}, "parts_of_PBEsol's_shift_eV": {"initial_state": 0.63, "final_state": 0.03}, "change_eV": {"HSE06": 0.31, "r²SCAN": 0.31, "PBEsol": 0.29}, "parts_of_PBEsol's_change_eV": {"initial_state": 0.3, "final_state": -0.01}}, {"atom": "O281", "which": "4.3 Å from the defect's centre", "place": "4.4 Å into the amorphous Al₂O₃ from interface 2", "bonds_angstrom": {"Al248": 1.819, "Al178": 1.834, "Al273": 1.881}, "bond_angles_degrees": [108, 117, 129], "iao_charge": -0.9, "O 1s shift, eV": {"HSE06": 0.28, "r²SCAN": 0.26, "PBEsol": 0.25}, "parts_of_PBEsol's_shift_eV": {"initial_state": 0.39, "final_state": -0.14}, "change_eV": {"HSE06": 0.3, "r²SCAN": 0.3, "PBEsol": 0.29}, "parts_of_PBEsol's_change_eV": {"initial_state": 0.29, "final_state": 0.0}}], "near_atoms_angstrom": {"H286": [0.0, 0.0, 0.0], "O278": [0.83, 0.36, 0.34], "Al218": [0.82, 0.11, 2.13], "Al200": [2.11, -0.6, -0.88], "O157": [0.68, -1.49, -1.75], "O207": [-0.65, -0.84, 2.2], "O158": [-0.67, 1.85, -1.58], "O197": [-2.44, 0.6, 0.59], "Al228": [0.97, 2.35, -0.91], "O177": [1.87, -2.12, 0.39], "O162": [2.05, 1.05, -1.73], "O206": [-0.77, -2.82, 0.1], "Al230": [-2.08, 2.11, -0.36], "Al214": [0.84, -2.95, -0.74], "Al178": [-2.25, 0.07, 2.25], "Al174": [-0.81, -2.58, 1.87], "O212": [-0.52, 3.21, 0.51], "O281": [-1.66, 0.81, 3.83]}, "PBEsol's initial-state changes of the near atoms' lines, with no hole, eV": {"O278 1s": 2.16, "Al218 2p": 0.87, "Al200 2p": 0.7, "O157 1s": 0.53, "O207 1s": 0.46, "O158 1s": 0.34, "O197 1s": 0.43, "Al228 2p": 0.69, "O177 1s": 0.34, "O162 1s": 0.42, "O206 1s": 0.39, "Al230 2p": 0.35, "Al214 2p": 0.5, "Al178 2p": 0.3, "Al174 2p": 0.3, "O212 1s": 0.49}}, {"charge": "−1", "net_spin_moment_mu_B": 0, "Fermi levels at which our DFT code's HSE06 has it lowest of the charges that stayed at the defect, in eV over the valence edge of GaN where that layer comes nearest, in a gap of 3.21 eV": [3.0, 3.21], "place": "4.2 Å into the amorphous Al₂O₃ from interface 1", "new_bonds_angstrom": {"Al178–H286": 1.62, "O212–Al228": 2.07}, "broken_bonds_angstrom": {"O212–Al230": 2.53}, "atoms_with_a_hole": [{"atom": "O278", "which": "3.0 Å from the defect's centre", "place": "2.9 Å into the amorphous Al₂O₃ from interface 1", "bonds_angstrom": {"Al218": 1.72, "Al228": 1.823, "Al200": 1.866}, "bond_angles_degrees": [100, 126, 130], "iao_charge": -0.91, "O 1s shift, eV": {"HSE06": -1.14, "r²SCAN": -1.12, "PBEsol": -1.08}, "parts_of_PBEsol's_shift_eV": {"initial_state": -1.06, "final_state": -0.02}, "change_eV": {"HSE06": -0.51, "r²SCAN": -0.49, "PBEsol": -0.47}, "parts_of_PBEsol's_change_eV": {"initial_state": -0.44, "final_state": -0.03}}, {"atom": "Al178", "which": "bonded to the added H", "place": "4.7 Å into the amorphous Al₂O₃ from interface 1", "bonds_angstrom": {"H286": 1.615, "O197": 1.83, "O170": 1.847, "O207": 1.878, "O281": 1.988}, "iao_charge": 1.16, "Al 2p shift, eV": {"HSE06": -1.05, "r²SCAN": -1.04, "PBEsol": -0.98}, "parts_of_PBEsol's_shift_eV": {"initial_state": -0.8, "final_state": -0.18}, "change_eV": {"HSE06": -1.45, "r²SCAN": -1.41, "PBEsol": -1.35}, "parts_of_PBEsol's_change_eV": {"initial_state": -1.14, "final_state": -0.21}}, {"atom": "O281", "which": "2.5 Å from the defect's centre", "place": "4.2 Å into the amorphous Al₂O₃ from interface 2", "bonds_angstrom": {"Al248": 1.774, "Al273": 1.797, "Al178": 1.988}, "bond_angles_degrees": [113, 119, 124], "iao_charge": -0.91, "O 1s shift, eV": {"HSE06": -1.07, "r²SCAN": -1.07, "PBEsol": -1.01}, "parts_of_PBEsol's_shift_eV": {"initial_state": -0.8, "final_state": -0.21}, "change_eV": {"HSE06": -1.05, "r²SCAN": -1.03, "PBEsol": -0.97}, "parts_of_PBEsol's_change_eV": {"initial_state": -0.91, "final_state": -0.06}}], "near_atoms_angstrom": {"H286": [0.0, 0.0, 0.0], "Al178": [-0.71, -1.37, 0.47], "Al230": [-0.74, 0.12, -2.0], "O212": [1.17, 1.57, -1.17], "O197": [-1.24, -1.47, -1.28], "O281": [-0.13, -0.86, 2.3], "O225": [-1.71, 1.39, -1.15], "O274": [2.33, 0.05, 1.19], "O207": [0.78, -2.51, 0.59], "Al218": [2.26, -1.55, 0.39], "O263": [-0.61, 2.16, 1.83], "Al231": [2.44, 1.6, 0.19], "Al252": [-1.5, 2.62, 0.31], "O278": [2.43, -1.3, -1.3], "Al248": [-0.59, 0.73, 2.93], "O170": [-2.39, -1.8, 1.11], "O158": [0.72, 0.05, -3.17]}, "PBEsol's initial-state changes of the near atoms' lines, with no hole, eV": {"Al178 2p": -1.14, "Al230 2p": -0.37, "O212 1s": -0.77, "O197 1s": -0.94, "O281 1s": -0.91, "O225 1s": -0.13, "O274 1s": -0.44, "O207 1s": -0.51, "Al218 2p": -0.34, "O263 1s": -0.15, "Al231 2p": -0.49, "Al252 2p": -0.07, "O278 1s": -0.44, "Al248 2p": -0.45, "O170 1s": -0.39, "O158 1s": -0.28}}], "agreement_of_the_functionals_on_the_changes": {"margin": 0.1, "all methods": {"on_each_atom's_sign": {"agree": 6, "disagree": 0}, "on_each_pair's_order": {"agree": 14, "disagree": 0, "too_close_to_tell": 1}}, "r²SCAN against HSE06": {"on_each_atom's_sign": {"agree": 6, "disagree": 0}, "on_each_pair's_order": {"agree": 14, "disagree": 0, "too_close_to_tell": 1}, "mean_difference": 0.00833, "mean_absolute_difference_as_percent_of_the_mean_size": 1.8, "mean_absolute_difference_in_changes_between_atoms_as_percent_of_their_mean_size": 1.7}, "PBEsol against HSE06": {"on_each_atom's_sign": {"agree": 6, "disagree": 0}, "on_each_pair's_order": {"agree": 14, "disagree": 0, "too_close_to_tell": 1}, "mean_difference": 0.0, "mean_absolute_difference_as_percent_of_the_mean_size": 7.1, "mean_absolute_difference_in_changes_between_atoms_as_percent_of_their_mean_size": 7.2}}, "median minutes for one hole on 32 CPUs, with each functional starting from the last one's orbitals": {"PBEsol": 5.7, "r²SCAN": 5.4, "HSE06": 48.5}, "run_times": ["single points of the ground state in VASP, in PBEsol, then r²SCAN, then HSE06, 3 runs (285 to 286 atoms): 4,113 to 4,563 s each on 32 vCPUs (AMD EPYC, Intel Xeon).", "single points with a core hole in VASP, in PBEsol, then r²SCAN, then HSE06, 14 runs (285 to 286 atoms): 2,356 to 4,663 s each on 32 vCPUs (AMD EPYC, Intel Xeon)."]}